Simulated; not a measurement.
{"formula": "FeTh2S5", "space_group": "C2/c", "property": "lattice thermal conductivity", "of": {"temperature_K": 300}, "method": {"name": "the phonons' Boltzmann equation with three-phonon, four-phonon and isotope scattering but none by spins, and wave-like tunnelling between branches, on forces from r²SCAN", "program": "The DFT code, phono3py 4.13 and FourPhonon 1.3, with our own scripts for the force constants", "known_error": "In our test of r²SCAN near 300 K on 44 crystals that are bonded in three dimensions, it lay typically 13% above single crystals' measured values and 50% above polycrystals', and one in ten was off by a factor of 2. None of those was a metal or a magnet, or held hydrogen."}, "notes": ["The crystal is taken as perfectly ordered, and any mixing of its elements on one kind of site, as in a solid solution, would usually lower the conductivity, and greatly if their masses differ widely.", "The conductivity is a mean over directions, for the perfect lattice as it is at 0 K, whether or not that survives to this temperature.", "The force constants were fitted to the forces in 86 randomly displaced supercells, with Born charges found by perturbation theory with PBEsol+U, on the crystal as relaxed in that, with a U of 3.5 eV on Fe.", "The forces are those of the antiferromagnetic state that was calculated, at 0 K. Heat that the spins carry is left out, and so is their scattering of phonons. That scattering would lower the lattice's part, above all where the spins are disordered. In our test at 300 K, MnF₂, MnO and MnTe, and NiO and Fe₂O₃ with a U, came out at 0.7 to 1.4 times their measured conductivities, but Cr₂O₃ at 3.4 times.", "The strongest bonds set the cubic forces' share, which says little of a loosely held atom.", "The carriers' medians are weighted by the heat that each mode carries, and that of the free path needn't be the product of the other two. These medians follow whichever modes still carry the heat, so more scattering can raise them.", "Branches are counted from the lowest at each wavevector.", "The phonons' mesh has 486 wavevectors, and a listed mode's share of the heat is that of all its equivalent wavevectors together. The modes nearest Γ also stand for the longer waves that the mesh misses, so their shares, and those of the lowest frequencies, depend on the mesh.", "Tunnelling between branches is in the conductivity, and is left out of the shares of the heat and of the medians.", "The heat capacity and the diffusivity too are the vibrations' alone.", "Wavevectors q are in the reciprocal axes of the conventional cell.", "The vibrations are calculated without spin–orbit coupling, which can shift them with such heavy atoms.", "The remaining notes are on the crystal's structure and ground state.", "r²SCAN can choose the wrong magnetic order, or give one to a crystal that really has none."], "caution": "The crystal's structure or ground state is in some doubt; see the notes after the results.", "values": {"conductivity_W_per_m_K": 1.9, "conductivity_by_axis_W_per_m_K": {"a": 2.0, "b": 1.6, "c": 2.2}, "isotopically_pure_conductivity_W_per_m_K": 1.9, "conductivity_in_100_nm_grains_W_per_m_K": 1.4, "conductivity_by_axis_within_one_100_nm_grain_W_per_m_K": {"a": 1.5, "b": 1.2, "c": 1.6}, "frequency_below_which_heat_is_carried_in_100_nm_grains_cm-1": {"50%": 45, "90%": 137}, "percent_of_heat_by_the_lowest_three_branches_in_100_nm_grains": 68, "lattice_thermal_diffusivity_mm2_per_s": 1.1, "isochoric_heat_capacity_MJ_per_m3_K": 1.78, "heat_carriers": {"median_free_path_nm": 31, "median_speed_km_per_s": 2.2, "median_lifetime_ps": 11, "percent_of_heat_capacity_that_carries_half_the_heat": 0.62}, "frequency_below_which_heat_is_carried_cm-1": {"50%": 39, "90%": 92}, "percent_of_heat_by_frequency_cm-1": {"0 to 25": 29, "25 to 50": 39, "50 to 75": 18, "75 to 100": 4, "100 to 125": 2, "125 to 150": 1, "150 to 175": 1, "175 to 200": 1, "200 to 225": 1, "over 225": 4}, "percent_of_heat_by_branch": {"1": 26, "2": 26, "3": 24, "4": 4, "5": 3, "6": 2, "7 to 48": 14}, "modes_that_carry_the_most_heat": [{"branch": 3, "at": "q = (0, 1/9, 0)", "equivalent_wavevectors": 2, "frequency_cm-1": 22, "speed_km_per_s": 3.8, "lifetime_ps": 59, "percent_of_heat": 4.1}, {"branch": 2, "at": "q = (1/3, 0, 0)", "equivalent_wavevectors": 2, "frequency_cm-1": 20, "speed_km_per_s": 2.7, "lifetime_ps": 55, "percent_of_heat": 2.7}, {"branch": 3, "at": "q = (0, 0, 1/9)", "equivalent_wavevectors": 2, "frequency_cm-1": 24, "speed_km_per_s": 4.5, "lifetime_ps": 29, "percent_of_heat": 2.5}, {"branch": 2, "at": "q = (0, 0, 1/9)", "equivalent_wavevectors": 2, "frequency_cm-1": 15, "speed_km_per_s": 2.8, "lifetime_ps": 76, "percent_of_heat": 2.5}, {"branch": 3, "at": "q = (0, 1/9, 1/9)", "equivalent_wavevectors": 4, "frequency_cm-1": 35, "speed_km_per_s": 4.4, "lifetime_ps": 14, "percent_of_heat": 2.2}, {"branch": 3, "at": "q = (1/3, 1/9, 0)", "equivalent_wavevectors": 4, "frequency_cm-1": 42, "speed_km_per_s": 4.2, "lifetime_ps": 11, "percent_of_heat": 1.9}, {"branch": 2, "at": "q = (0, 1/9, 1/9)", "equivalent_wavevectors": 4, "frequency_cm-1": 20, "speed_km_per_s": 2.5, "lifetime_ps": 34, "percent_of_heat": 1.8}, {"branch": 3, "at": "q = (1/3, 0, 0)", "equivalent_wavevectors": 2, "frequency_cm-1": 34, "speed_km_per_s": 4.4, "lifetime_ps": 14, "percent_of_heat": 1.8}], "heat_capacity_weighted_anharmonic_linewidth_percent_of_frequency": 3.0, "cubic_forces_at_classical_thermal_displacements_percent_of_harmonic": 16, "four_phonon_percent_of_heat_carrying_phonons_scattering": 5, "tunnelling_percent_of_conductivity": 12}, "structure": {"cell": {"a": 15.027, "b": 6.45, "c": 7.192, "beta": 97.11}, "sites": [["Fe", "4c", 0.25, 0.25, 0], ["Th", "8f", 0.1066, 0.2221, 0.5776], ["S", "4e", 0, 0.0734, 0.25], ["S", "8f", 0.0914, 0.3729, 0.9331], ["S", "8f", 0.2211, 0.0733, 0.3103]], "relaxed_in": "r²SCAN", "starting_structure": "a calculated one from the Materials Project"}, "ground_state": {"method": "r²SCAN", "program": "dft", "energy_above_hull_meV_per_atom": 20, "magnetic_order": "antiferromagnetic"}, "notes_on_the_results": {"notes": ["The conductivity would be 5% higher without four-phonon scattering, and unchanged in the relaxation-time approximation.", "Our own correction for the longest sound waves, which phono3py's mesh samples poorly, gives 13% of the conductivity.", "The grains' walls are taken to scatter every phonon. The conductivity in grains includes 0.24 W/(m K) of tunnelling, which was calculated again with the walls' scattering added to the modes' widths. The values by axis within one grain include tunnelling.", "Tunnelling isn't calculated again for the mean values without four-phonon scattering and with one isotope of each element, but is held at 0.23 W/(m K).", "By the fitted force constants, the lowest optical mode at Γ is 61 cm⁻¹, with 96% of its kinetic energy on Th; and the lowest mode of the waves that double the cell, at q = (1/2, 1/2, 1/2), is 43 cm⁻¹, with 89% of its kinetic energy on Th and 11% on S. A mode can be low because its atoms are heavy, so these shares needn't show which atom is held most loosely.", "A separate calculation of its harmonic spectrum, by frozen waves, found no imaginary mode at its own wavevectors.", "The remaining notes are on the crystal's structure and ground state.", "Without a U, the gap in r²SCAN of a compound with moments on an open d shell can be several times too narrow."]}, "run_times": {"this_property": ["Drawing of randomly displaced supercells: 2 s on 4 vCPUs (AMD EPYC).", "r²SCAN single point, 90 runs (spin-polarised): from 21 s (48 atoms, 2×2×2 k-mesh) to 3.3 min (80 atoms, 2×2×2 k-mesh) on 16 vCPUs, summing to 83 min.", "PBEsol+U single point, 4 runs (16 atoms, spin-polarised): from 12 s (18 k-points, light settings) to 26 s (30 k-points) on 4 vCPUs (AMD EPYC), summing to 73 s.", "PBEsol+U single point (16 atoms, 120 k-points, spin-polarised): 28 s on 16 vCPUs (AMD EPYC).", "PBEsol+U search for the lowest filling of the orbitals, 2 runs (16 atoms, 9 k-points, spin-polarised, light settings): 11 to 43 s each on 4 vCPUs (AMD EPYC).", "PBEsol+U relaxation (16 atoms, 30 k-points, spin-polarised, 6 steps): 22 s on 16 vCPUs (AMD EPYC).", "PBEsol+U single point with band energies, 3 runs (16 atoms, 120 k-points, spin-polarised): from 28 s (bands at 30 k-points) to 45 s (bands at 132 k-points) on 16 vCPUs (AMD EPYC), summing to 1.8 min.", "PBEsol+U DFPT permittivity and Born charges with their ground state (16 atoms, 90 k-points, further k-points of its own for the field's response, spin-polarised): 7.2 min on 16 vCPUs (AMD EPYC).", "phono3py and FourPhonon, phonon Boltzmann transport with three-phonon scattering and randomly sampled four-phonon processes, after a fit of force constants to given forces (16 atoms, 486 three-phonon q-points): 8.0 min on 16 vCPUs (AMD EPYC).", "Together these used 27 vCPU-hours."]}}